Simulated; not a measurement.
{"formula": "ScRh2Si2", "space_group": "I4/mmm", "property": "surface energy and work function", "of": {"face": "(1 0 1)", "termination": "half a plane of Sc, with Rh at 0.92 Å beneath it as cut"}, "method": {"name": "r²SCAN on a slab", "program": "dft", "known_error": "In our r²SCAN tests, work functions were 0.2 eV too low on average and up to 0.7 (37 faces of 16 crystals), and five elements' mean surface energies within 21% of measurement; compounds' are untested."}, "notes": ["The surface stress is rough: in our test on one face of a metal, it went from 0.8 to 1.9 N/m with the mesh and the thickness.", "The cut leaves half of one plane on each side, and a face that ends in a whole plane can have very different values.", "The cut breaks 19.1 Sc–Rh (3.15 Å), 19.1 Sc–Si (3.04 Å), 9.6 Rh–Rh (2.81 Å) and 9.6 Rh–Si (2.36 Å) bonds per nm², for the two new faces together.", "The slab is bare and stoichiometric. A learned potential (PET-OMat) chose its cut and starting positions, from which r²SCAN relaxed it. A reconstruction may have been missed, and no other thickness was tried."], "structure": {"cell": {"a": 3.968, "c": 9.773}, "sites": [["Sc", "2a", 0, 0, 0], ["Rh", "4d", 0, 0.5, 0.25], ["Si", "4e", 0, 0, 0.3803]], "relaxed_in": "r²SCAN", "starting_structure": "a calculated one, made by putting other elements into a structure from the Materials Project or the Crystallography Open Database and relaxing it with the learned potential PET-OMat", "slab": {"atoms": 40, "thickness_A": 14.7, "surface_cell": {"a": 3.97, "b": 10.55, "gamma": 90.0}}}, "values": {"surface_energy_J_per_m2": 2.14, "work_function_eV": 3.89, "tensile_surface_stress_averaged_over_directions_N_per_m": 0.1, "outer_atoms_move_out_from_slab_middle_A": {"Sc": -0.44}}, "ground_state": {"method": "r²SCAN", "program": "dft", "energy_above_hull_meV_per_atom": 0, "magnetic_order": "none"}, "notes_on_the_results": {"notes": ["Another cut of this face gives 2.11 J/m², as the mean of its two sides."]}, "run_times": {"this_property": ["The learned potential PET-OMat, first guess at the structure, which DFT may not use (5 atoms): 10 s on 4 vCPUs (AMD EPYC).", "The learned potential PET-OMat, screening and relaxations of candidate slabs, 3 runs (at most 112 atoms): from 40 s (1 face) to 2.5 min (13 faces) on 16 vCPUs (AMD EPYC), summing to 3.9 min.", "r²SCAN relaxation in a fixed cell, 5 runs (cell with vacuum): from 17 s (15 atoms, 100 k-points, 5 steps) to 97 s (30 atoms, 50 k-points, 5 steps) on 16 vCPUs (Intel Xeon), summing to 4.3 min.", "r²SCAN single point, 4 runs: from 15 s (5 atoms, 14×14×14 k-mesh) to 59 s (5 atoms, 2,548 k-points) on 4 vCPUs (Intel Xeon), summing to 2.8 min.", "r²SCAN single point, 6 runs: from 16 s (10 atoms, 1,372 k-points) to 1.8 min (40 atoms, 84 k-points, cell with vacuum) on 16 vCPUs (Intel Xeon), summing to 5.5 min.", "Together these used 3.8 vCPU-hours.", "These runs were for 5 cuts of its faces together."]}}